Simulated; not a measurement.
{"formula": "La2NiAu3Sn4", "space_group": "P-4m2", "property": "Mössbauer parameters", "of": {"nucleus": "197Au"}, "method": {"name": "r²SCAN", "program": "dft", "known_error": "Those of linear gold(I) were 11 to 38% too small, and those of square-planar gold(III) up to 1.9 mm/s off, most of all where the measured one is near zero."}, "notes": ["Spin–orbit coupling is left out, which can move the gradients at and beside Au and Sn. In our tests it moved some heavy elements' by next to nothing, and Bi's in Bi₂Se₃ by over half.", "The line was fitted to shifts from −1.47 to +2.45 mm/s, so one outside that range may be further off."], "structure": {"cell": {"a": 4.592, "c": 11.184}, "sites": [["La", "2g", 0, 0.5, 0.2298], ["Ni", "1a", 0, 0, 0], ["Au", "1b", 0.5, 0.5, 0], ["Au", "2g", 0, 0.5, 0.6432], ["Sn", "1c", 0.5, 0.5, 0.5], ["Sn", "1d", 0, 0, 0.5], ["Sn", "2g", 0, 0.5, 0.8807]], "relaxed_in": "r²SCAN", "starting_structure": "a calculated one from the Alexandria database"}, "values": {"sites": {"Au1": {"isomer_shift_mm_per_s": null, "quadrupole_splitting_mm_per_s": -0.99, "Vzz_1e21_V_per_m2": -9.36, "asymmetry": 0, "Vzz_axis": "along c"}, "Au2": {"isomer_shift_mm_per_s": null, "quadrupole_splitting_mm_per_s": -0.59, "Vzz_1e21_V_per_m2": -5.58, "asymmetry": 0.05, "Vzz_axis": "along c (towards a neighbouring Sn)"}}}, "ground_state": {"method": "r²SCAN", "program": "dft", "energy_above_hull_meV_per_atom": 55, "magnetic_order": "none"}, "notes_on_the_results": {"notes": ["The parameters are for atoms at rest. Velocities are for the γ ray of 77.3 keV. The splitting has the sign of eQVzz, for the ground level's tabulated quadrupole moment Q of +547 mb (Stone, IAEA, INDC(NDS)-0833, 2021). A site's number counts its element's sites in the structure's order.", "At Au1 the isomer shift comes out as +2.83 mm/s.", "At Au2 the isomer shift comes out as +3.37 mm/s.", "By Löwdin's projections in the DFT code, Au1's d orbitals hold 9.60 electrons, and dxy + dx²−y² − (dxz + dyz)/2 − dz² is +0.01, with z along the axis of Vzz; Au2's d orbitals hold 9.61 electrons, and dxy + dx²−y² − (dxz + dyz)/2 − dz² is +0.01, with z along the axis of Vzz. These counts move charge from anions to cations, so they compare only between sites with like neighbours, and to about 0.03 electron. A positive imbalance makes Vzz more positive, but uneven p orbitals, which aren't counted, often outweigh it.", "The isomer shift is against a source in Pt, from the density at the nucleus by a straight line that is fitted to the measured shifts of 12 sites. It misses those by nearly a fifth of their range, so the shift isn't given as a value."]}, "run_times": {"this_property": ["r²SCAN single point with electric field gradients (10 atoms, 1,620 k-points): 1.8 min on 4 vCPUs (Intel Xeon).", "r²SCAN single point with electric field gradients on a coarser k-mesh as a check (10 atoms, 784 k-points): 67 s on 4 vCPUs (Intel Xeon).", "r²SCAN single point (10 atoms, 384 k-points): 54 s on 4 vCPUs (AMD EPYC).", "Together these used 15 vCPU-minutes."]}}